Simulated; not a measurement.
{"formula": "RbCu2CrS4", "space_group": "Ama2", "property": "magnetic ground state among collinear orders", "method": {"name": "r²SCAN", "program": "dft", "known_error": "On metals of V to Ni other than oxides and halides in our tests, it told rightly whether a magnet has a net moment or is an antiferromagnet in 82 of 96, made strong magnets' net moments 14% too large on average, and gave moments to 13 of 22 that have no magnetic order. Its competing phases and elements may have used any of our builds. Put on one zero, their energies agreed within 0.13 meV per atom in nine of ten, but about one magnetic run in fifty ended in another state."}, "notes": ["The moments are spins alone, and a site's is that within a sphere whose radius is about 0.4 of its atom's shortest bond.", "A label such as Cu1 counts that element's sites, in the structure's order.", "The polarisation is averaged over about 0.1 eV.", "Without a U, r²SCAN can turn an insulating sulfide or selenide with moments into a metal, as r²SCAN did GaV₄S₈ in our tests, though most such metals had no gap in HSE06 either.", "r²SCAN can give a metal moments that are too large, or that the real one lacks, and can choose the wrong order."], "caution": "Some of these results are doubtful; see the notes after them.", "values": {"magnetic_order": "ferromagnetic", "kind_of_order_is_decided_in_this_method": true, "net_moment_μB_per_formula_unit": 1.0, "magnetisation_T": 0.064, "site_moments_μB": {"Cu1": -0.08, "Cu2": -0.09, "Cr": 1.31, "S1": -0.05, "S2": -0.06, "S3": -0.06}, "spin_polarisation_at_fermi_level_percent": 100, "whole_band_gap_of_the_insulating_spin_eV": 1.71, "list_of_orders": [{"order": "parallel spins", "energy_meV_per_magnetic_atom": 0}, {"order": "spins opposed in none of the Cr–Cr pairs at 5.41 Å and all at 6.90 Å", "energy_meV_per_magnetic_atom": 4.9}, {"order": "spins opposed in 1/8 of the Cr–Cr pairs at 5.41 Å and 1/4 at 6.90 Å", "energy_meV_per_magnetic_atom": 12.5}, {"order": "spins opposed in 1/4 of the Cr–Cr pairs at 5.41 Å and half at 6.90 Å", "energy_meV_per_magnetic_atom": 21}, {"order": "spins opposed in all of the Cr–Cr pairs at 5.41 Å and half at 6.90 Å", "energy_meV_per_magnetic_atom": 100}]}, "structure": {"cell": {"a": 7.355, "b": 18.321, "c": 5.411}, "sites": [["Rb", "4b", 0.25, 0.1832, 0], ["Cu", "4a", 0, 0, 0.2688], ["Cu", "4b", 0.25, 0.3958, 0.2472], ["Cr", "4b", 0.25, 0.3914, 0.7475], ["S", "4b", 0.25, 0.2987, 0.5084], ["S", "4b", 0.25, 0.491, 0.5194], ["S", "8c", 0.0106, 0.3934, 0.9811]], "relaxed_in": "r²SCAN", "starting_structure": "a calculated one from the Open Quantum Materials Database"}, "ground_state": {"method": "r²SCAN", "program": "dft", "energy_above_hull_meV_per_atom": 31}, "notes_on_the_results": {"notes": ["By their coarse meshes of k-points, the list's energies can be several meV off.", "This is the lowest state found from 15 collinear starts. The list's distances and energies, per Cr, are from rougher runs with fewer k-points, on the structure relaxed from parallel spins. With the full k-points, and relaxed only where that promised a gain, the best other state lies 5.0 meV per Cr higher. The list leaves out further states, from +50 up.", "It is a half-metal, with its gap in the minority spin."]}}